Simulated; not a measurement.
{"material": "amorphous SiO₂/largely crystalline HfO₂ with an oxide layer of 50% Rb and 50% Tb", "family": "dipole layers between amorphous silica and largely crystalline hafnia", "design": {"dopant": "Rb", "codopant": "Tb", "share": 50}, "added_cations_1e14_per_cm2": {"Rb": 3.63, "Tb": 3.63}, "method": "Learned potentials made this structure. NEP89 quenched the two films, and PET-MAD relaxed them, and then, with every mass set to 25 u, melted the middle of the stack at 5000 K, held it at 3200 K for 4.5 ps, cooled it to 1400 K in 9 ps and then to 100 K, and relaxed it. r²SCAN in our DFT code at 500 eV (PAW, Γ point, dipole correction) then relaxed it for up to 12 steps, towards 0.12 eV/Å. Atoms tagged 0 stayed where the potentials put them, and those tagged 2 moved as one body. The undoped stacks' and crystalline oxides' values were calculated beforehand in our DFT code, with the same PAW files. A threshold shift is the vacuum step of a blank, which is the same stack with a layer of HfO₂, less this stack's. The learned potential is poor for open 4f shells, so it melted Y in place of Tb, and only the DFT relaxation tells the two apart. There Tb is trivalent, with its 4f electrons held in the core, so their levels are left out of the gap.", "check_against_measurements": "This method missed its check: for six elements, differences between mean shifts were 0.32 V off, where 0.25 was allowed and predicting no change gives 0.44. That supports a large change's direction, and not its size. The other quantities are unchecked. No measured shift was compared for Rb. No measured shift was compared for Tb.", "limits": "There is no silicon channel, gate metal or fixed charge, and the layer was put at the interface by hand. The potentials have no explicit long-range electrostatics. PET-MAD's energies favour large dipoles more than r²SCAN's do, so it probably exaggerates differences between layers. The slab's free faces can set its gap. The melt's height is fixed by an assumed volume for each oxide, which the added thickness mostly repeats.", "note": "This is one small glass. Its step scatters from glass to glass by 0.6 to 1.2 V, depending on the layer, so only the mean of many is a prediction. A state's shares are as our DFT code divides it among the atoms, and another division would give other shares.", "caution": "Some of these results are doubtful; see the notes after them.", "zero_of_the_shifts": "The blank only adds HfO₂ to HfO₂, which should shift nothing, yet its vacuum step lies 0.26 ± 0.05 V from that of the stack with no layer, for an unknown cause. So the zero of these shifts is unsure by about that much, and those from the blank were mostly more negative than the measured ones.", "threshold_shift_of_all_cells_V": {"mean": -1.155, "standard_error": 0.095, "cells": 125, "mean_from_the_stack_with_no_layer": -0.887}, "r2SCAN": {"vacuum_step_hafnia_less_silica_eV": -0.059, "slab_gap_eV": 3.978, "highest_filled_state_shares": {"O": 0.96, "Si": 0.0, "Hf": 0.04, "Tb": 0.0, "Rb": 0.0}, "lowest_empty_state_shares": {"O": 0.57, "Si": 0.05, "Hf": 0.14, "Tb": 0.18, "Rb": 0.06}, "threshold_shift_V": -1.637, "largest_force_left_eV_per_angstrom": 0.099, "dopants": {"Rb": {"effective_coordination_number": 7.28, "oxygen_bond_angstrom": 2.962, "share_of_its_oxygens_on_Si": 0.62, "share_of_its_oxygens_on_Hf": 0.48}, "Tb": {"effective_coordination_number": 4.83, "oxygen_bond_angstrom": 2.263, "share_of_its_oxygens_on_Si": 0.56, "share_of_its_oxygens_on_Hf": 0.61}}, "Si_O_Si_bridges": 42, "oxygens_on_one_Si": 12, "O_O_bonds": 0}, "structure_from_the_learned_potentials": {"cell_angstrom": [10.5, 10.5, 29.0], "elements": "O O O O O Si Si O O O O O O O Si O O Si O O O Si Si Si Si O O Si O O O Si O Si O O O O O O O Si O O O Si O Si O O Si Si O O Si O Si O O Si Si O O O Si O Si O O Si O Si O O O O Hf Hf O Hf Hf O O O O O O O O Hf O O Hf Hf O Hf O Hf Hf O O O Hf O Hf Hf O Hf O Hf O O O O Hf O Hf Hf O Hf O Hf O Hf O O O O O O O O O O O O O O O Hf Hf Hf O O Tb O Tb O O Rb Tb O O Tb O O Rb Rb Rb O", "tags": "0001000011000001111000010111010011111001001001101011111011010011100111102112122122111112222121222111112112221121221212221112111222121122212121121111111111111111", "positions_angstrom": [[8.595, 2.858, 5.104], [7.49, 2.323, 7.415], [4.572, 2.184, 7.699], [1.976, 6.355, 12.17], [8.938, 7.068, 8.356], [7.246, 3.088, 6.006], [4.482, 1.883, 6.11], [7.182, 4.684, 6.288], [8.55, 3.204, 12.067], [4.811, 0.319, 9.432], [0.291, 10.341, 7.769], [3.583, 8.041, 5.653], [9.866, 8.601, 6.063], [5.073, 6.066, 6.217], [10.054, 2.414, 5.707], [10.438, 4.733, 11.461], [3.116, 1.447, 12.309], [4.361, 1.908, 9.25], [2.814, 1.95, 9.748], [5.875, 2.416, 5.426], [7.478, 7.368, 6.254], [3.532, 6.531, 6.257], [8.811, 2.454, 8.337], [5.425, 7.45, 10.831], [6.568, 6.095, 6.791], [8.961, 3.631, 9.392], [2.614, 10.007, 10.478], [4.547, 4.386, 10.783], [2.935, 6.519, 7.777], [3.341, 4.702, 9.783], [10.207, 0.818, 5.369], [3.209, 9.513, 6.24], [4.194, 3.911, 12.293], [10.227, 8.946, 11.72], [1.056, 9.286, 12.523], [0.701, 1.424, 11.385], [8.874, 1.107, 9.219], [2.65, 5.409, 5.443], [6.499, 6.269, 8.412], [5.236, 3.006, 10.119], [4.184, 0.282, 5.865], [2.167, 3.931, 5.984], [1.143, 5.977, 9.563], [8.343, 9.506, 7.882], [10.048, 2.59, 7.317], [7.733, 6.658, 9.427], [8.125, 5.579, 10.574], [9.527, 10.202, 8.779], [5.984, 8.362, 15.975], [0.786, 3.398, 5.281], [3.26, 2.865, 13.17], [2.196, 1.056, 10.988], [9.911, 9.519, 10.191], [4.404, 8.15, 9.754], [0.751, 6.137, 11.153], [2.064, 4.099, 7.618], [3.725, 9.556, 9.343], [3.929, 2.513, 14.563], [1.741, 9.798, 5.645], [5.639, 9.82, 15.385], [8.673, 8.107, 7.087], [3.147, 9.31, 7.843], [10.152, 7.328, 11.403], [6.886, 10.137, 14.299], [8.54, 9.927, 14.196], [3.262, 2.797, 5.579], [2.335, 5.307, 8.689], [6.979, 7.802, 10.341], [9.16, 0.902, 14.429], [8.983, 4.214, 10.899], [8.898, 9.403, 12.644], [0.245, 10.005, 6.179], [3.943, 2.737, 23.829], [6.334, 4.786, 17.664], [7.179, 7.449, 18.815], [1.501, 2.736, 23.889], [6.388, 4.494, 19.679], [2.65, 4.486, 23.464], [9.15, 7.986, 21.875], [9.863, 7.287, 16.268], [0.062, 6.235, 22.365], [9.191, 9.741, 23.825], [5.503, 0.426, 16.604], [9.707, 8.452, 18.009], [5.288, 6.142, 20.268], [5.09, 9.633, 20.046], [1.328, 7.822, 16.85], [9.19, 2.74, 23.828], [6.749, 2.738, 23.882], [2.649, 0.986, 23.463], [6.43, 0.988, 22.064], [0.014, 9.696, 20.172], [7.896, 4.488, 23.456], [8.473, 4.469, 17.165], [1.501, 9.734, 23.888], [0.064, 2.738, 22.359], [9.153, 0.994, 21.871], [2.407, 6.245, 17.597], [9.394, 0.988, 19.601], [1.017, 1.698, 15.334], [1.877, 4.998, 19.013], [4.19, 9.911, 14.599], [2.65, 7.985, 23.465], [8.091, 1.664, 18.193], [1.16, 9.307, 18.339], [5.312, 6.238, 22.355], [6.426, 4.488, 22.065], [7.897, 7.987, 23.457], [9.046, 8.818, 15.221], [10.462, 4.614, 19.424], [3.902, 0.988, 21.877], [8.699, 3.265, 15.62], [6.75, 6.238, 23.881], [3.943, 9.74, 23.835], [9.9, 1.807, 16.466], [3.901, 7.992, 21.878], [8.848, 8.16, 19.755], [7.899, 0.988, 23.454], [1.178, 0.987, 22.073], [0.065, 9.736, 22.358], [10.117, 6.444, 20.239], [6.289, 6.863, 17.209], [7.914, 10.03, 19.774], [5.312, 2.738, 22.356], [2.376, 7.977, 19.303], [1.824, 3.632, 13.358], [10.458, 2.679, 20.258], [1.176, 4.488, 22.078], [1.503, 6.235, 23.896], [3.946, 6.238, 23.832], [10.211, 3.309, 17.719], [6.751, 9.739, 23.883], [4.335, 6.92, 17.882], [5.125, 8.113, 12.234], [9.148, 4.494, 21.872], [3.899, 4.492, 21.875], [9.191, 6.237, 23.836], [8.299, 4.412, 19.279], [1.178, 7.982, 22.076], [4.264, 7.885, 19.785], [5.312, 9.739, 22.359], [1.855, 5.617, 14.276], [2.594, 0.015, 17.722], [6.428, 7.989, 22.066], [6.241, 0.665, 18.817], [5.354, 5.793, 10.908], [10.43, 2.354, 13.168], [0.067, 6.276, 14.67], [10.494, 0.538, 17.956], [2.714, 2.284, 19.669], [3.1, 8.518, 13.033], [7.966, 6.242, 16.169], [10.022, 5.738, 17.608], [3.075, 0.922, 15.833], [5.662, 2.698, 19.985], [3.054, 7.096, 14.499], [7.796, 6.681, 13.289], [6.59, 2.599, 14.172], [6.942, 0.292, 11.226], [2.387, 5.018, 16.11]]}, "structure_after_r2SCAN": {"cell_angstrom": [10.5, 10.5, 29.0], "elements": "O O O O O Si Si O O O O O O O Si O O Si O O O Si Si Si Si O O Si O O O Si O Si O O O O O O O Si O O O Si O Si O O Si Si O O Si O Si O O Si Si O O O Si O Si O O Si O Si O O O O Hf Hf O Hf Hf O O O O O O O O Hf O O Hf Hf O Hf O Hf Hf O O O Hf O Hf Hf O Hf O Hf O O O O Hf O Hf Hf O Hf O Hf O Hf O O O O O O O O O O O O O O O Hf Hf Hf O O Tb O Tb O O Rb Tb O O Tb O O Rb Rb Rb O", "tags": "0001000011000001111000010111010011111001001001101011111011010011100111102112122122111112222121222111112112221121221212221112111222121122212121121111111111111111", "positions_angstrom": [[8.595, 2.858, 5.104], [7.49, 2.323, 7.415], [4.572, 2.184, 7.699], [1.998, 6.316, 11.991], [8.938, 7.068, 8.356], [7.246, 3.088, 6.006], [4.482, 1.883, 6.11], [7.182, 4.684, 6.288], [8.459, 3.168, 11.967], [4.811, 0.313, 9.42], [0.291, 10.341, 7.769], [3.583, 8.041, 5.653], [9.866, 8.601, 6.063], [5.073, 6.066, 6.217], [10.054, 2.414, 5.707], [10.409, 4.68, 11.414], [3.2, 1.41, 12.204], [4.341, 1.896, 9.24], [2.784, 1.917, 9.688], [5.875, 2.416, 5.426], [7.478, 7.368, 6.254], [3.532, 6.531, 6.257], [8.811, 2.454, 8.337], [5.444, 7.453, 10.772], [6.568, 6.095, 6.791], [8.924, 3.674, 9.331], [2.617, 9.974, 10.46], [4.558, 4.392, 10.759], [2.935, 6.519, 7.777], [3.321, 4.711, 9.796], [10.207, 0.818, 5.369], [3.209, 9.513, 6.24], [4.247, 3.91, 12.274], [10.217, 8.874, 11.644], [1.024, 9.197, 12.472], [0.707, 1.386, 11.367], [8.89, 1.114, 9.224], [2.65, 5.409, 5.443], [6.499, 6.269, 8.412], [5.218, 3.008, 10.083], [4.184, 0.282, 5.865], [2.167, 3.931, 5.984], [1.075, 5.929, 9.479], [8.343, 9.506, 7.882], [10.048, 2.59, 7.317], [7.738, 6.663, 9.414], [8.101, 5.581, 10.556], [9.527, 10.202, 8.779], [6.014, 8.152, 15.616], [0.786, 3.398, 5.281], [3.311, 2.805, 13.088], [2.188, 1.029, 10.951], [9.957, 9.48, 10.133], [4.416, 8.137, 9.7], [0.711, 6.086, 11.069], [2.064, 4.099, 7.618], [3.733, 9.552, 9.332], [3.984, 2.45, 14.475], [1.741, 9.798, 5.645], [5.661, 9.646, 15.138], [8.673, 8.107, 7.087], [3.147, 9.31, 7.843], [10.117, 7.268, 11.306], [6.873, 10.032, 14.056], [8.518, 9.826, 14.019], [3.262, 2.797, 5.579], [2.335, 5.307, 8.689], [6.992, 7.823, 10.295], [9.126, 0.792, 14.275], [8.935, 4.204, 10.856], [8.856, 9.323, 12.479], [0.245, 10.005, 6.179], [4.11, 2.519, 23.45], [6.488, 4.579, 17.259], [7.303, 7.259, 18.422], [1.668, 2.518, 23.511], [6.531, 4.284, 19.286], [2.817, 4.268, 23.085], [9.318, 7.767, 21.496], [9.966, 7.182, 15.974], [0.229, 6.017, 21.986], [9.358, 9.522, 23.447], [5.606, 0.222, 16.369], [9.847, 8.324, 17.7], [5.465, 5.929, 19.885], [5.267, 9.39, 19.691], [1.452, 7.693, 16.516], [9.358, 2.522, 23.449], [6.916, 2.52, 23.504], [2.816, 0.767, 23.084], [6.597, 0.77, 21.686], [0.174, 9.489, 19.83], [8.063, 4.269, 23.078], [8.657, 4.339, 16.77], [1.668, 9.516, 23.509], [0.231, 2.519, 21.98], [9.32, 0.776, 21.493], [2.488, 6.081, 17.316], [9.57, 0.74, 19.27], [1.068, 1.475, 15.048], [1.993, 4.784, 18.698], [4.194, 9.79, 14.404], [2.817, 7.766, 23.086], [8.305, 1.372, 17.746], [1.341, 9.108, 18.047], [5.479, 6.02, 21.976], [6.593, 4.27, 21.687], [8.064, 7.768, 23.078], [9.033, 8.722, 15.036], [10.579, 4.394, 19.093], [4.07, 0.77, 21.499], [9.01, 3.2, 15.178], [6.917, 6.02, 23.502], [4.11, 9.522, 23.456], [9.952, 1.586, 16.224], [4.068, 7.774, 21.499], [8.97, 7.943, 19.405], [8.066, 0.77, 23.076], [1.345, 0.768, 21.695], [0.232, 9.517, 21.98], [10.238, 6.239, 19.86], [6.388, 6.656, 16.846], [8.072, 9.823, 19.445], [5.479, 2.519, 21.977], [2.512, 7.729, 18.978], [1.87, 3.554, 13.203], [10.605, 2.45, 19.883], [1.343, 4.27, 21.699], [1.67, 6.017, 23.517], [4.113, 6.02, 23.453], [10.322, 3.154, 17.37], [6.918, 9.52, 23.504], [4.446, 6.671, 17.539], [5.157, 8.112, 12.169], [9.315, 4.275, 21.494], [4.066, 4.273, 21.496], [9.358, 6.019, 23.458], [8.43, 4.197, 18.882], [1.345, 7.764, 21.698], [4.416, 7.663, 19.43], [5.479, 9.52, 21.981], [1.956, 5.522, 14.055], [2.816, -0.198, 17.532], [6.595, 7.77, 21.687], [6.372, 0.459, 18.516], [5.368, 5.797, 10.856], [10.374, 2.421, 13.137], [0.173, 6.224, 14.357], [10.752, 0.392, 17.658], [2.883, 2.114, 19.329], [3.095, 8.441, 12.905], [8.093, 6.103, 15.813], [10.16, 5.603, 17.269], [3.095, 0.785, 15.632], [5.827, 2.48, 19.59], [3.236, 6.927, 14.298], [7.61, 6.694, 13.158], [6.617, 2.534, 14.154], [6.921, 0.358, 11.201], [2.421, 4.834, 15.851]]}, "notes_on_the_results": {"known_limit": "Where our DFT code holds a lanthanide's 4f shell in the core, it uses pslibrary's PAW files with an added f projector. That projector was set by agreement with VASP, so a repeat in VASP isn't wholly independent. "}, "run_times": ["melt and quench of 2 cells with the learned potential PET-MAD, 64 runs (160 atoms): 2,003 to 4,885 s each on 4 vCPUs (AMD EPYC, Intel Xeon).", "r²SCAN relaxation in our DFT code, 125 runs (160 atoms): 117 to 984 s each on 16 vCPUs (AMD EPYC, Intel Xeon).", "HSE06 single point in our DFT code, 4 runs (160 atoms): 508 to 634 s each on 16 vCPUs (AMD EPYC)."]}